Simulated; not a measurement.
{"formula": "Ba2YbCu4O8", "space_group": "Cmmm", "property": "magnetic ground state among collinear orders", "method": {"name": "r²SCAN", "program": "dft", "known_error": "On compounds of Ce, Yb and the actinides in our tests, it told rightly whether a magnet has a net moment or is an antiferromagnet in 29 of 41, and gave moments to 30 of 43 that have no magnetic order."}, "notes": ["The moments are spins alone, and a site's is that within a sphere whose radius is about 0.4 of its atom's shortest bond.", "A label such as Cu2 counts that element's sites, in the structure's order.", "r²SCAN binds trivalent Yb too weakly, by about 0.6 eV for each Yb atom beyond its usual error, and divalent YbCl₂ by 0.4, in our tests against measurement. It also puts Yb's filled 4f levels too high, which narrows the gap of a compound of divalent Yb or closes it.", "r²SCAN can give a metal moments that are too large, or that the real one lacks, and can choose the wrong order."], "caution": "Some of these results are doubtful; see the notes after them.", "values": {"magnetic_order": "antiferromagnetic", "kind_of_order_is_decided_in_this_method": true, "net_moment_μB_per_formula_unit": 0.0, "site_moments_μB": {"Yb": [0.87, -0.87], "Cu2": [0.47, -0.47]}, "list_of_orders": [{"order": "the ground state's order (spins opposed in all of the Cu2–Cu2 pairs at 3.24 Å, all at 3.84 Å, all of the Yb–Yb pairs at 3.84 Å and half of the Cu2–Yb pairs at 3.16 Å)", "energy_meV_per_magnetic_atom": -29}, {"order": "spins opposed in none of the Cu2–Cu2 pairs at 3.24 Å, all at 3.84 Å, all of the Yb–Yb pairs at 3.84 Å and half of the Cu2–Yb pairs at 3.16 Å", "energy_meV_per_magnetic_atom": -25}, {"order": "spins opposed in half of the Yb–Yb pairs at 3.84 Å (no moment on Cu)", "energy_meV_per_magnetic_atom": -0.1}, {"order": "parallel spins (0.2 μB on Cu)", "energy_meV_per_magnetic_atom": 0}]}, "structure": {"cell": {"a": 3.843, "b": 27.066, "c": 3.841}, "sites": [["Ba", "4i", 0, 0.1344, 0], ["Yb", "2a", 0, 0, 0], ["Cu", "4j", 0, 0.2873, 0.5], ["Cu", "4j", 0, 0.4404, 0.5], ["O", "4i", 0, 0.4482, 0], ["O", "4j", 0, 0.0515, 0.5], ["O", "4j", 0, 0.2182, 0.5], ["O", "4j", 0, 0.3545, 0.5]], "relaxed_in": "r²SCAN", "starting_structure": "a calculated one from the Materials Project"}, "ground_state": {"method": "r²SCAN", "program": "dft", "energy_above_hull_meV_per_atom": 0}, "notes_on_the_results": {"notes": ["By their coarse meshes of k-points, the list's energies can be several meV off.", "Cu spins are opposed in all of the Cu2–Cu2 pairs at 3.23 Å and in all at 3.84 Å. Yb spins are opposed in all of the Yb–Yb pairs at 3.84 Å and in none at 5.43 Å. The pairs of Cu spins that O bridges at over 140° are Cu–O–Cu at 3.84 Å (167°), all opposed.", "This is the lowest state found from 13 collinear starts. The list's distances and energies, per magnetic atom, are from rougher runs with fewer k-points, on the structure relaxed from parallel spins. With the two compared states relaxed and with the full k-points, this state lies 30 meV per magnetic atom below parallel spins. The list leaves out further states, from +71 up. The atoms that count as magnetic here are all of the Yb and half of the Cu.", "Its bands and formation energy have no values with spin–orbit coupling, since the further runs for that didn't find the crystal's magnetic state again.", "The sizes of their spin moments in μB with the coupling, and in brackets without it, are: Yb 0.80 (0.87), Cu 0.02 to 0.46 (0.02 to 0.47).", "With an open 4f shell on Yb, the crystal may really have a gap: in our tests r²SCAN left none in NaYbS₂, to which HSE06 gave 2.2 eV."]}}